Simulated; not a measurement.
{"formula": "TmIr3B2", "space_group": "P6/mmm", "property": "surface energy and work function", "of": {"face": "(0 0 0 1)", "termination": "half a plane of Ir, with TmB2 at 1.56 Å beneath it as cut"}, "method": {"name": "r²SCAN on a slab", "program": "our DFT code", "known_error": "In our r²SCAN tests, work functions were 0.2 eV too low on average and up to 0.7 (37 faces of 16 crystals), and five elements' mean surface energies within 21% of measurement; compounds' are untested."}, "notes": ["The surface stress is rough: in our test on one face of a metal, it went from 0.8 to 1.9 N/m with the mesh and the thickness.", "The cut leaves half of one plane on each side, and a face that ends in a whole plane can have very different values.", "The cut breaks 23.6 Ir–B (2.21 Å), 23.6 Tm–Ir (3.12 Å), 19.7 Ir–Ir (2.71 to 3.11 Å) and 3.9 Tm–Tm (3.11 Å) bonds per nm², for the two new faces together.", "The slab is bare and stoichiometric. A learned potential (PET-OMat) chose its cut and starting positions, from which r²SCAN relaxed it. A reconstruction may have been missed, and no other thickness was tried.", "The values leave out spin–orbit coupling.", "The remaining notes are on the crystal's structure and ground state.", "Tm is calculated as trivalent, with its 4f electrons held in the core, so their moment and levels are left out. Its PAW file is pslibrary's, regenerated with an added f projector that was set by agreement with VASP.", "The ground state's values with spin–orbit coupling are our DFT code's without it, plus the changes that VASP finds in r²SCAN, since our DFT code can't add it with our PAW files that hold 4f electrons in the core."], "caution": "Some of these results are doubtful; see the notes after them.", "structure": {"cell": {"a": 5.42, "c": 3.112}, "sites": [["Tm", "1a", 0, 0, 0], ["Ir", "3g", 0.5, 0, 0.5], ["B", "2c", "1/3", "2/3", 0]], "relaxed_in": "r²SCAN", "starting_structure": "a calculated one from the Materials Project", "slab": {"atoms": 60, "thickness_A": 15.6, "surface_cell": {"a": 5.42, "b": 9.39, "gamma": 90.0}}}, "values": {"surface_energy_J_per_m2": 2.33, "work_function_eV": 4.36, "tensile_surface_stress_averaged_over_directions_N_per_m": -0.6, "outer_atoms_move_out_from_slab_middle_A": {"Ir": {"least": -0.62, "greatest": -0.46}}}, "ground_state": {"method": "r²SCAN", "program": "our DFT code", "energy_above_hull_meV_per_atom": 5, "magnetic_order_without_4f_moments": "none"}, "notes_on_the_results": {"notes": ["Relaxing forms new B–B bonds of 1.69 Å.", "It moves B atoms by up to 1.2 Å, so the values are of a face that has rearranged, and may no longer end as it was cut.", "Another cut of this face gives 2.43 J/m², as the mean of its two sides.", "Another cut of this face gives 2.4 J/m²."]}, "run_times": {"this_property": ["The learned potential PET-OMat, first guess at the structure, which DFT may not use (6 atoms): 11 s on 4 vCPUs (AMD EPYC).", "The learned potential PET-OMat, screening and relaxations of candidate slabs, 3 runs (at most 112 atoms): from 38 s (1 face) to 4.6 min (11 faces) on 16 vCPUs (AMD EPYC), summing to 6.7 min.", "Our DFT code, r²SCAN relaxation in a fixed cell, 6 runs (cell with vacuum): from 34 s (18 atoms, 84 k-points, 5 steps) to 2.4 min (72 atoms, 20 k-points, 9 steps) on 16 vCPUs, summing to 7.7 min.", "Our DFT code, r²SCAN single point, 8 runs: from 12 s (12 atoms, 1,260 k-points) to 2.1 min (72 atoms, 42 k-points, cell with vacuum) on 16 vCPUs, summing to 8.3 min.", "Our DFT code, r²SCAN single point, 3 runs (6 atoms): from 19 s (2,100 k-points) to 67 s (2,592 k-points) on 4 vCPUs (Intel Xeon), summing to 2.5 min.", "Together these used 6.2 vCPU-hours.", "These runs were for 6 cuts of its faces together."]}}